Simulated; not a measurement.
{"film": "amorphous SiOₓ with x = 1.75", "guest": "Sb", "method": "Plane-wave PAW DFT in our DFT code, at Γ, in fixed periodic cells with one added atom of the guest. Many starts were proposed by a learned potential, and r²SCAN found every structure here, with a cutoff of 330 eV, coarse grids and a held total spin. Energies are single points at those structures, with a free spin and the program's search for lower electronic states, in r²SCAN, r²SCAN+rVV10 and PBEsol at 570 eV, and in HSE06 and DD-PBE0 at 510 eV. (The cutoffs are smooth, and the program's warnings quote their upper ends, 10% higher.) Another method may prefer another site, spin or path than r²SCAN's. DD-PBE0 is PBE0 with 1/ε∞ of exact exchange, here 0.43. A full shell with a wide gap was tested for a magnetic state only in r²SCAN. There is no spin–orbit coupling, and no thermal or zero-point term. A cell's highest filled and lowest empty Kohn–Sham levels are given where they lie at the guest, shifted for its images, which can put them outside the gap.", "cells": "The film is modelled by 5 periodic cells, with no surface, which were chosen from 12 for a low energy and a wide gap. Each was built from chosen groups, with no dangling bond, by Wooten, Winer and Weaire's bond switching on our own rough springs, at a chosen 2.2 g/cm³, so its chemistry is assumed, and a deposited film has more defects. The learned potential PET-MAD-S 1.6 then relaxed each, with or without a brief anneal, and kept whichever of 30 or more local disturbances lowered it, and r²SCAN+rVV10 relaxed it to zero stress. This record uses 2 of them.", "check_against_measurements": "We found no measured energy of solution or charge level to check these against. Ten ions' bonds in silica, two silicate glasses and As₂Se₃ were a mean of 3.7% from those in X-ray absorption, and mostly too long, which missed our mark of 3%. The measured ions have compensating charges nearby, which these lack, and six are in a glass of another composition.", "known_errors": "Cells scatter by a median 0.14 eV, and in 10 trials another seed's first search moved the stablest energy by a mean of 0.15 eV (each about 6% of a typical one), and at worst by 0.65 eV. In cells four times as large, 9 energies at charge +1 moved by a mean of 0.02 eV (about 1%), 16 at +2 by 0.10 eV (2%), and 10 at higher charges by 0.25 eV (5%), and at worst by 0.53 eV. About a tenth of charged sites have a potential that is centred away from the guest, and can be further off. VASP's r²SCAN, at the same structures, differed from 21 energies of solution by a mean of 0.04 eV (1.5%). A search twice as hard found a site over 0.1 eV lower for 16 of 81 charges, and ended that much higher for 3. Real films have rarer and deeper sites, and other defects, than a few small cells do, and their density may differ.", "film_alone": {"atoms_in_a_cell": {"Si": 40, "O": 70}, "density_g_per_cm3": 2.28, "r²SCAN_permittivity_at_Γ_as_a_median_of_three_cells": {"static": 4.16, "optical": 2.35}, "gap_at_Γ_eV": {"r²SCAN": 4.88, "r²SCAN+rVV10": 4.83, "PBEsol": 4.38, "HSE06": 5.78, "DD-PBE0": 8.06}}, "definitions": "An energy of solution is that of moving one atom from its own crystal (rhombohedral Sb, relaxed in each semilocal method on a dense mesh), or from the vacuum, to the lowest site found in a cell. Any electrons go to or from the middle of that method's gap. A real contact sets another Fermi level, and each eV higher adds the charge × 1 eV, so a negative energy needn't mean that the metal dissolves. A charge is the whole cell's, and needn't be the guest's oxidation state. Its images are corrected by Kumagai and Oba's scheme. Charges from −1 to +3 were tried. A learned potential relaxed over 100 starts in a cell, in its voids and its bonds, and at each charge r²SCAN relaxed the lowest few and some others. The guest replaces no atom, so a slow reaction with the film could end lower. A charge has values only if r²SCAN leaves no loose electron, hole or spin in the film in at least half of the cells, though the film's own bonds may take up or give a pair of electrons. A level under 0 or over the gap lies in a band. Two of the film's atoms count as bonded up to 0.33 Å over their covalent radii's sum, unless both are Si, Ge, B or P and they share two or more N, O or C neighbours. A bond is listed as broken or made only if their distance also changes by over 0.5 Å, and a metal's contacts with metals, Si or Ge aren't listed.", "stablest_charge_at_mid-gap": {"r²SCAN": "0", "r²SCAN+rVV10": "0", "PBEsol": "0", "HSE06": "0", "DD-PBE0": "0"}, "its_mean_energy_of_solution_eV": {"from_its_crystal": {"r²SCAN": 2.31, "r²SCAN+rVV10": 2.18, "PBEsol": 2.73}, "from_the_free_atom": {"r²SCAN": -0.23, "r²SCAN+rVV10": -0.61, "PBEsol": -0.37, "HSE06": 0.03, "DD-PBE0": 0.05}}, "references'_moments_μB": {"the_free_atom": 3.0}, "mean_charge_levels_over_the_valence_edge_eV": {"r²SCAN": {"+3/+2": -0.66, "+2/+1": -0.13, "+1/0": 1.2, "0/−1": 3.12}, "r²SCAN+rVV10": {"+3/+2": -0.64, "+2/+1": -0.16, "+1/0": 1.22, "0/−1": 3.07}, "PBEsol": {"+3/+2": -0.63, "+2/+1": -0.2, "+1/0": 1.33, "0/−1": 2.41}, "HSE06": {"+3/+2": -0.13, "+2/+1": 0.43, "+1/0": 1.79, "0/−1": 3.72}, "DD-PBE0": {"+3/+2": 1.08, "+2/+1": 1.49, "+1/0": 3.05, "0/−1": 5.09}}, "methods_agree_on": {"the_stablest_charge": true, "the_sign_from_its_crystal": true, "the_sign_from_the_free_atom": false}, "by_charge": {"−1": {"mean_from_its_crystal_eV": {"r²SCAN": 2.99, "r²SCAN+rVV10": 2.84, "PBEsol": 2.95}, "mean_from_the_free_atom_eV": {"r²SCAN": 0.45, "r²SCAN+rVV10": 0.05, "PBEsol": -0.15, "HSE06": 0.86, "DD-PBE0": 1.12}, "r²SCAN_lowest_sites": {"cell 1": {"from_its_crystal_eV": 2.74, "the_same_in_VASP_6.6.1_eV": 2.75, "charge_correction_in_that_eV": 0.39, "film's_bonds_changed": {"broken": {"Si–Si": 1}}, "neighbours_Å": "Si 2.44, Si 2.46", "cell's_moment_μB": 0, "highest_filled_level": {"over_the_film's_valence_edge_eV": 3.45, "share_on_the_guest": 0.61}, "atoms_within_3.6_Å_of_the_guest_xyz": "Si -1.02 2.16 0.50; Si 0.92 0.43 2.24; O 1.65 -0.98 2.66; O 2.96 -1.07 -0.90; O -0.90 3.04 -0.90; O -2.55 1.99 1.06; O 2.11 0.79 -2.58; Si 1.07 -2.44 2.24; O 2.03 1.63 2.41; O -2.25 -2.14 1.72; O -0.09 0.65 3.53"}, "cell 2": {"from_its_crystal_eV": 3.24, "charge_correction_in_that_eV": 0.37, "film's_bonds_changed": {"broken": {"Si–Si": 1}}, "neighbours_Å": "Si 2.48, Si 2.50, Si 2.68", "cell's_moment_μB": 0, "highest_filled_level": {"over_the_film's_valence_edge_eV": 2.17, "share_on_the_guest": 0.5}, "atoms_within_3.6_Å_of_the_guest_xyz": "Si -1.56 0.72 1.79; Si 1.94 -0.16 1.57; Si -1.30 2.25 -0.65; O -1.97 2.11 1.06; O -0.52 2.13 -2.19; O 1.78 -1.74 1.99; O 2.57 -0.17 -2.01; O 3.28 -0.03 0.62; O -2.82 -0.32 1.78; O -2.98 -1.70 -0.57; O 0.50 -1.45 -3.16"}}}, "0": {"mean_from_its_crystal_eV": {"r²SCAN": 2.31, "r²SCAN+rVV10": 2.18, "PBEsol": 2.73}, "mean_from_the_free_atom_eV": {"r²SCAN": -0.23, "r²SCAN+rVV10": -0.61, "PBEsol": -0.37, "HSE06": 0.03, "DD-PBE0": 0.05}, "r²SCAN_lowest_sites": {"cell 1": {"from_its_crystal_eV": 2.25, "the_same_in_VASP_6.6.1_eV": 2.27, "film's_bonds_changed": {"broken": {"Si–Si": 1}}, "neighbours_Å": "Si 2.50, Si 2.53", "cell's_moment_μB": 1.0, "guest's_Hirshfeld_moment_μB": 0.74, "highest_filled_level": {"over_the_film's_valence_edge_eV": 1.05, "share_on_the_guest": 0.67}, "lowest_empty_level": {"over_the_film's_valence_edge_eV": 2.69, "share_on_the_guest": 0.63}, "atoms_within_3.6_Å_of_the_guest_xyz": "Si -0.98 2.25 0.48; Si 0.95 0.38 2.31; O 2.92 -1.08 -0.90; O -0.81 3.01 -0.96; O -2.47 1.90 1.04; O 1.64 -1.03 2.68; O 2.08 0.78 -2.54; O -2.15 -2.06 1.67; O 2.05 1.57 2.40; O -0.16 0.62 3.48; Si 1.13 -2.52 2.25"}, "cell 2": {"from_its_crystal_eV": 2.37, "film's_bonds_changed": "none", "neighbours_Å": "none (the nearest is O at 3.80)", "cell's_moment_μB": 3.0, "guest's_Hirshfeld_moment_μB": 2.65, "highest_filled_level": {"over_the_film's_valence_edge_eV": 1.08, "share_on_the_guest": 0.84}, "lowest_empty_level": {"over_the_film's_valence_edge_eV": 3.52, "share_on_the_guest": 0.78}}}}, "+1": {"mean_from_its_crystal_eV": {"r²SCAN": 3.55, "r²SCAN+rVV10": 3.38, "PBEsol": 3.59}, "mean_from_the_free_atom_eV": {"r²SCAN": 1.01, "r²SCAN+rVV10": 0.59, "PBEsol": 0.49, "HSE06": 1.12, "DD-PBE0": 1.03}, "r²SCAN_lowest_sites": {"cell 1": {"from_its_crystal_eV": 3.86, "the_same_in_VASP_6.6.1_eV": 3.86, "charge_correction_in_that_eV": 0.36, "film's_bonds_changed": "none", "neighbours_Å": "O 2.28", "cell's_moment_μB": 2.0, "guest's_Hirshfeld_moment_μB": 1.64, "highest_filled_level": {"over_the_film's_valence_edge_eV": -0.18, "share_on_the_guest": 0.73}, "lowest_empty_level": {"over_the_film's_valence_edge_eV": 1.62, "share_on_the_guest": 0.75}, "atoms_within_3.6_Å_of_the_guest_xyz": "O -0.14 1.78 1.43; O -0.12 -2.79 -0.95; O -2.67 1.39 0.95; O -1.79 -1.34 -2.27; O 2.38 1.89 1.08; Si -1.68 1.89 2.10; O 3.06 -0.66 1.02; Si 1.19 2.78 1.73"}, "cell 2": {"from_its_crystal_eV": 3.25, "charge_correction_in_that_eV": 0.32, "film's_bonds_changed": {"broken": {"Si–Si": 1}, "made": {"Si–O": 1}}, "neighbours_Å": "Si 2.46, Si 2.49, Si 2.50", "cell's_moment_μB": 0, "highest_filled_level": {"over_the_film's_valence_edge_eV": -0.91, "share_on_the_guest": 0.39}, "lowest_empty_level": {"over_the_film's_valence_edge_eV": 3.76, "share_on_the_guest": 0.25}, "atoms_within_3.6_Å_of_the_guest_xyz": "Si -1.71 0.22 -1.75; Si 0.81 2.31 -0.48; Si -2.34 -0.09 0.86; O 1.81 2.41 0.80; O 1.60 2.00 -1.85; O -3.05 -0.47 -0.72; O 1.55 -2.61 0.92; O -2.36 -1.42 1.73; O -1.26 -0.73 -2.94; O 2.37 -0.75 2.42; O -2.32 1.63 -2.18"}}}, "+2": {"mean_from_its_crystal_eV": {"r²SCAN": 6.13, "r²SCAN+rVV10": 5.95, "PBEsol": 5.97}, "mean_from_the_free_atom_eV": {"r²SCAN": 3.59, "r²SCAN+rVV10": 3.16, "PBEsol": 2.87, "HSE06": 3.58, "DD-PBE0": 3.57}, "r²SCAN_lowest_sites": {"cell 1": {"from_its_crystal_eV": 6.18, "the_same_in_VASP_6.6.1_eV": 6.24, "charge_correction_in_that_eV": 1.28, "film's_bonds_changed": {"broken": {"Si–Si": 1}, "made": {"Si–O": 1}}, "neighbours_Å": "O 2.43, O 2.48, Si 2.51", "cell's_moment_μB": 1.0, "guest's_Hirshfeld_moment_μB": 0.77, "highest_filled_level": {"over_the_film's_valence_edge_eV": -0.82, "share_on_the_guest": 0.67}, "lowest_empty_level": {"over_the_film's_valence_edge_eV": 0.93, "share_on_the_guest": 0.66}, "atoms_within_3.6_Å_of_the_guest_xyz": "O -0.80 2.22 -0.60; O 1.10 -1.21 1.86; Si 0.86 0.34 2.33; O -2.47 1.30 1.35; O 2.09 0.29 -2.29; Si -1.88 2.59 0.61; O 2.86 -1.57 -0.62; Si 0.43 3.21 -1.27; O 2.22 1.16 2.56"}, "cell 2": {"from_its_crystal_eV": 6.08, "charge_correction_in_that_eV": 1.47, "film's_bonds_changed": "none", "neighbours_Å": "O 2.27, O 2.27, O 2.33", "cell's_moment_μB": 1.0, "guest's_Hirshfeld_moment_μB": 0.85, "highest_filled_level": {"over_the_film's_valence_edge_eV": -1.9, "share_on_the_guest": 0.73}, "lowest_empty_level": {"over_the_film's_valence_edge_eV": 0.03, "share_on_the_guest": 0.77}, "atoms_within_3.6_Å_of_the_guest_xyz": "O -1.70 -0.89 1.22; O 0.55 1.08 1.92; O -1.30 -1.55 -1.17; O 2.22 1.89 0.16; O 0.66 -0.94 -2.76; Si -2.47 -1.90 0.01; Si 2.17 1.62 1.77; Si -0.55 -2.03 -2.62; Si -2.32 0.08 2.59; Si -0.52 1.47 3.16"}}}, "+3": {"mean_from_its_crystal_eV": {"r²SCAN": 9.23, "r²SCAN+rVV10": 9.01, "PBEsol": 8.79}, "mean_from_the_free_atom_eV": {"r²SCAN": 6.69, "r²SCAN+rVV10": 6.22, "PBEsol": 5.69, "HSE06": 6.6, "DD-PBE0": 6.52}, "r²SCAN_lowest_sites": {"cell 1": {"from_its_crystal_eV": 9.46, "the_same_in_VASP_6.6.1_eV": 9.55, "charge_correction_in_that_eV": 2.99, "film's_bonds_changed": {"broken": {"Si–Si": 1}, "made": {"Si–O": 1}}, "neighbours_Å": "O 2.26, O 2.33, O 2.33", "cell's_moment_μB": 0, "lowest_empty_level": {"over_the_film's_valence_edge_eV": -0.01, "share_on_the_guest": 0.5}, "atoms_within_3.6_Å_of_the_guest_xyz": "O 0.32 -0.86 2.06; O 2.02 -1.11 -0.30; O 1.31 0.72 -1.79; Si 0.45 0.74 2.47; O -1.42 2.64 -0.38; Si 2.60 -0.38 -1.72; Si 0.24 -2.48 2.55"}, "cell 2": {"from_its_crystal_eV": 9.01, "charge_correction_in_that_eV": 2.92, "film's_bonds_changed": {"broken": {"Si–Si": 1}, "made": {"Si–O": 2}}, "neighbours_Å": "O 2.21, Si 2.59, Si 2.61", "cell's_moment_μB": 0, "lowest_empty_level": {"over_the_film's_valence_edge_eV": -0.32, "share_on_the_guest": 0.5}, "atoms_within_3.6_Å_of_the_guest_xyz": "O 0.61 2.03 0.63; Si -1.85 0.24 -1.80; Si -2.47 -0.14 0.82; O 1.60 1.98 -1.75; O 1.27 -2.76 0.72; Si 1.12 3.00 -0.62; O -3.14 -0.51 -0.75; O -1.40 -0.80 -2.90; O -2.50 -1.47 1.67; Si 0.65 2.41 2.31; O 2.23 -1.13 2.38; O 1.52 1.31 2.99"}}}}, "run_times": ["relaxations with a learned potential, and not DFT, 20 runs (111 atoms): 2 to 22 s each on one shared H100.", "relaxations at each charge, in r²SCAN at the searches' cutoff, in our DFT code, 2 runs (111 atoms): 178 to 185 s each on one H100.", "single points in r²SCAN, then r²SCAN+rVV10, then PBEsol, with the search for lower states, in our DFT code, 12 runs (110 to 111 atoms): 52 to 509 s each on 8 vCPUs (AMD EPYC, AMD EPYC 9755).", "single points in HSE06, then DD-PBE0, with the search for lower states, in our DFT code, 2 runs (110 atoms): 16 to 18 s each on one H200.", "relaxations of the film with the guest taken out, in r²SCAN at the searches' cutoff, in our DFT code, 2 runs (110 atoms): 395 to 523 s each on 4 vCPUs (AMD EPYC 9755).", "single points in HSE06, then DD-PBE0, with the search for lower states, in our DFT code, 10 runs (111 atoms): 14 to 43 s each on one H100.", "the free atom in r²SCAN, in our DFT code (1 atoms): 38 s on 8 vCPUs (AMD EPYC).", "the free atom in r²SCAN+rVV10, in our DFT code (1 atoms): 64 s on 8 vCPUs (AMD EPYC).", "the free atom in PBEsol, in our DFT code (1 atoms): 25 s on 8 vCPUs (AMD EPYC).", "the free atom in HSE06, in our DFT code (1 atoms): 30 s on 8 vCPUs (AMD EPYC).", "the free atom in DD-PBE0, in our DFT code (1 atoms): 39 s on 8 vCPUs (AMD EPYC 9755).", "the guest's own crystal, relaxed in r²SCAN, in our DFT code (2 atoms): 23 s on 8 vCPUs (AMD EPYC).", "the guest's own crystal, relaxed in r²SCAN+rVV10, in our DFT code (2 atoms): 21 s on 8 vCPUs (AMD EPYC).", "the guest's own crystal, relaxed in PBEsol, in our DFT code (2 atoms): 15 s on 8 vCPUs (AMD EPYC)."]}